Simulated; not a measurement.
{"material": "Nb₃Ir on ZnO(10-10)", "family": "contacts to zinc oxide and gallium oxide", "design": {"semiconductor": "ZnO", "face": "(10-10)", "contact": "Nb3Ir"}, "name": "Nb₃Ir on ZnO(10-10)", "semiconductor": "ZnO", "semiconductor_face": "(10-10)", "contact": "Nb3Ir", "contact_structure": "relaxed from COD 4124664", "contact_space_group": "Pm-3n", "spin": "none, so any magnetic order is left out", "terminating_element": null, "segregated_element": null, "method": "Periodic cells of alternating semiconductor and contact, each with two interfaces and its own orientation of the contact, which takes the strain. The learned potential PET-MAD chose each cell's endings and arrangement. Our DFT code then relaxed all but the semiconductor's middle in r²SCAN (PAW, 480 eV). A barrier joins r²SCAN's Fermi level to the bulk's HSE06 band edges through the electrostatic potential in that middle, with spin–orbit coupling in the valence edge. It and the interface energy are means of the cell's two interfaces. The interface energy is against the bulk semiconductor and the strained contact, whose strain energy is the learned potential's, at the chemical potentials given, which are in the middle of any range that is left free, and against the pure element for any added atoms. That with no reservoir has each cell at the potentials that favour it least, of those that the two crystals allow. A relaxation has settled once its forces are under 0.12 eV/Å and the next step promises under 0.03 eV, or once they are under 0.35 eV/Å and two steps have gained under 0.03 eV.", "check_against_measurements": {"summary": "This method failed its comparison with measurements on such contacts. Against published electron barriers of 28 contacts on ZnO and β-Ga₂O₃, it was 0.57 eV off (root mean square), and 0.28 eV too low on average. The difference between two contacts was 0.75 eV off, which is worse than the 0.25 eV of predicting none, as it makes barriers vary with the metal far more than measured ones do. Compounds and interface energies are unchecked. That comparison came before the search was made to favour stoichiometric faces, and a rerun of most of its cases was still worse than predicting none. The calculated gaps of ZnO and β-Ga₂O₃ are only 2.50 and 4.19 eV, against a measured 3.35 (as quoted in Allen's thesis, University of Canterbury, 2008) and 4.88 (as quoted by Mock et al., Physical Review B 96, 245205, 2017), so hole barriers are probably too low. So these values are this method's, and aren't known to be a real contact's.", "properties": {}}, "notes": ["with one cell, the barrier is that of the arrangement found, and another search could give a different one", "every interface is clean and at 0 K; the search lets the outer 3 to 4 Å of each crystal mix, which for a reactive metal can take up most or all of the contact, as that may be only 11 Å thick", "the search is short and can miss the lowest arrangement, and the barriers have no image lowering or band bending", "the k-mesh is shifted to leave out the zone's centre, so states at a band's very edge aren't sampled; a negative barrier means that the Fermi level lies in the band, and its size is rough", "VASP supplied the band edges' small steps from the k-mesh to the true extrema, and the spin–orbit shift", "in choosing the cells, any more or less O than a stoichiometric face has was priced at whichever end of the semiconductor's range of chemical potentials favours it least"], "caution": "Some of these results are doubtful; see the notes after them.", "electron_barrier_eV": -0.14, "hole_barrier_eV": 2.64, "hse06_band_gap_eV": 2.5, "interface_energy_J_per_m2": 0.57, "interface_energy_with_no_reservoir_J_per_m2": 1.19, "values_are": "means over the cells", "cells_without_a_result": 0, "barrier_standard_error_eV": 0.3, "barrier_standard_error_is": "from the difference between a cell's two interfaces", "chemical_potentials_against_the_elements_eV": {"Zn": -1.64, "O": -1.64, "Nb": -0.33, "Ir": -0.98}, "cells": [{"contact_face": "(100)", "contact_strains_percent": [1.5, -5.7], "area_angstrom2": 50.8, "formula": "Ir10Nb32O50Zn48", "electron_barrier_eV": -0.14, "hole_barrier_eV": 2.64, "interface_energy_J_per_m2": 0.57, "rough_electron_barriers_at_the_semiconductors_upper_and_lower_faces_from_the_field_in_its_middle_eV": [0.16, -0.44], "k_mesh": [6, 4, 1], "largest_force_eV_per_angstrom": 0.097, "relaxation_settled": true, "thickest_mixed_layer_angstrom": 0.1, "contact_atoms": 42, "contact_atoms_over_3.6_angstrom_from_the_semiconductors": 25, "structure_from_the_learned_potential": {"lattice_angstrom": [[0.0, 5.226, 0.0], [-9.716, 0.0, 0.0], [-2.16, 2.55, 36.692]], "species": ["Nb", "Nb", "Ir", "Nb", "Nb", "Nb", "Ir", "Nb", "Nb", "Nb", "O", "O", "O", "Zn", "Zn", "Zn", "O", "Zn", "Zn", "O", "O", "O", "Zn", "O", "Zn", "O", "O", "Zn", "Zn", "Zn", "O", "Zn", "O", "Zn", "O", "Zn", "O", "Zn", "O", "Zn", "O", "Zn", "O", "Zn", "O", "Zn", "O", "Zn", "O", "Zn", "O", "Zn", "O", "Zn", "O", "Zn", "O", "Zn", "O", "Zn", "O", "Zn", "O", "Zn", "O", "Zn", "O", "Zn", "O", "Zn", "O", "Zn", "O", "Zn", "O", "Zn", "O", "Zn", "Zn", "Zn", "O", "O", "O", "Zn", "Zn", "O", "O", "Zn", "O", "O", "Zn", "O", "Zn", "Zn", "O", "Zn", "Zn", "O", "O", "Zn", "O", "O", "Zn", "Zn", "O", "Zn", "O", "O", "Nb", "Nb", "Nb", "Ir", "Nb", "Ir", "Nb", "Nb", "Nb", "Nb", "Nb", "Nb", "Nb", "Nb", "Ir", "Ir", "Nb", "Nb", "Ir", "Ir", "Nb", "Nb", "Nb", "Nb", "Nb", "Nb", "Nb", "Nb", "Nb", "Nb", "Ir", "Ir"], "cartesian_positions_angstrom": [[-9.427, 5.142, -13.002], [-4.541, 5.236, -12.852], [-9.45, 2.412, -11.984], [-6.999, 3.777, -11.858], [-7.005, 1.139, -11.702], [-2.118, 1.249, -11.554], [-4.595, 2.687, -11.496], [-1.995, 3.9, -11.489], [-4.651, 0.031, -10.267], [-9.156, 5.024, -10.299], [-7.926, 3.548, -10.011], [-2.724, 0.056, -9.808], [-6.441, 0.701, -9.554], [-3.241, 2.692, -9.336], [-6.06, 2.722, -9.34], [-0.583, 2.661, -9.306], [-9.596, 0.914, -8.874], [-6.512, 5.219, -7.568], [-3.198, 5.155, -7.456], [-6.442, 3.232, -7.515], [-3.247, 3.189, -7.467], [-0.056, 3.272, -7.445], [-9.708, 5.193, -7.184], [-4.851, 0.596, -6.647], [-8.106, 2.603, -6.606], [-1.684, 0.62, -6.489], [-8.009, 0.628, -6.497], [-1.625, 2.584, -6.482], [-4.88, 2.576, -6.504], [-4.864, 0.017, -4.682], [-4.856, 3.256, -4.69], [-1.626, -0.01, -4.591], [-1.622, 3.249, -4.663], [-8.082, -0.021, -4.62], [-8.098, 3.23, -4.721], [-6.478, 2.62, -3.74], [-6.478, 0.64, -3.74], [-3.239, 2.62, -3.74], [-3.239, 0.64, -3.74], [0.0, 2.62, -3.74], [0.0, 0.64, -3.74], [-3.239, 0.008, -1.87], [-3.239, 3.253, -1.87], [0.0, 0.008, -1.87], [0.0, 3.253, -1.87], [-6.478, 0.008, -1.87], [-6.478, 3.253, -1.87], [-4.858, 2.62, -0.935], [-4.858, 0.64, -0.935], [-1.619, 2.62, -0.935], [-1.619, 0.64, -0.935], [-8.097, 2.62, -0.935], [-8.097, 0.64, -0.935], [-1.619, 0.008, 0.935], [-1.619, 3.253, 0.935], [-8.097, 0.008, 0.935], [-8.097, 3.253, 0.935], [-4.858, 0.008, 0.935], [-4.858, 3.253, 0.935], [-3.239, 2.62, 1.87], [-3.239, 0.64, 1.87], [0.0, 2.62, 1.87], [0.0, 0.64, 1.87], [-6.478, 2.62, 1.87], [-6.478, 0.64, 1.87], [0.0, 0.008, 3.74], [0.0, 3.253, 3.74], [-6.478, 0.008, 3.74], [-6.478, 3.253, 3.74], [-3.239, 0.008, 3.74], [-3.239, 3.253, 3.74], [-1.614, 2.608, 4.634], [-1.619, 0.629, 4.69], [-8.094, 2.623, 4.661], [-8.095, 0.639, 4.697], [-4.867, 2.606, 4.626], [-4.858, 0.63, 4.686], [-4.871, 5.207, 6.533], [-1.603, 5.209, 6.542], [-8.082, 5.233, 6.55], [-4.915, 3.234, 6.5], [-1.595, 3.228, 6.523], [-8.08, 3.251, 6.553], [-3.266, 2.554, 7.281], [-9.695, 2.603, 7.435], [-3.241, 0.589, 7.483], [-9.706, 0.623, 7.514], [-6.486, 2.611, 7.488], [-6.464, 0.626, 7.541], [-3.346, 3.197, 9.124], [-3.242, 5.151, 9.332], [-9.692, 3.245, 9.343], [-9.678, 5.225, 9.366], [-6.446, 5.212, 9.377], [-6.482, 3.232, 9.415], [-1.673, 2.566, 9.972], [-4.818, 2.531, 10.16], [-1.616, 0.625, 10.273], [-8.068, 0.66, 10.337], [-8.137, 2.646, 10.349], [-4.817, 0.583, 10.427], [-2.436, 3.436, 11.53], [-1.744, 5.2, 12.091], [-7.751, 0.223, 12.18], [-7.923, 3.441, 12.193], [-4.969, 5.203, 12.311], [-0.227, 2.237, 12.869], [-4.304, 2.367, 13.112], [-6.366, 2.64, 13.13], [-2.117, 2.554, 13.2], [-9.077, 3.743, 14.124], [-6.683, 0.053, 14.498], [-9.257, 1.179, 14.494], [-1.884, 5.027, 14.61], [-4.302, 3.795, 14.779], [-4.218, 1.188, 14.852], [-6.776, 2.564, 15.706], [-1.816, 2.482, 15.936], [-5.529, 5.097, 17.238], [-0.635, 5.064, 17.082], [-7.927, 5.089, 16.99], [-3.067, 5.085, 17.29], [-4.313, 2.493, 17.285], [-9.133, 2.491, 17.145], [-6.729, 2.493, 18.44], [-1.869, 2.482, 18.517], [-6.727, 5.098, 19.815], [-1.856, 5.1, 19.784], [-4.32, 3.792, 19.879], [-9.125, 3.792, 19.739], [-4.323, 1.19, 19.864], [-9.123, 1.187, 19.725], [-6.722, 2.49, 21.161], [-1.855, 2.484, 21.079], [-5.503, 5.128, 22.605], [-0.62, 5.092, 22.31], [-7.904, 5.086, 22.421], [-3.081, 5.105, 22.403], [-4.29, 2.494, 22.481], [-9.15, 2.487, 22.371]]}, "structure_relaxed_in_r2scan": {"lattice_angstrom": [[0.0, 5.226, 0.0], [-9.716, 0.0, 0.0], [-2.12, 2.519, 36.669]], "species": ["Nb", "Nb", "Ir", "Nb", "Nb", "Nb", "Ir", "Nb", "Nb", "Nb", "O", "O", "O", "Zn", "Zn", "Zn", "O", "Zn", "Zn", "O", "O", "O", "Zn", "O", "Zn", "O", "O", "Zn", "Zn", "Zn", "O", "Zn", "O", "Zn", "O", "Zn", "O", "Zn", "O", "Zn", "O", "Zn", "O", "Zn", "O", "Zn", "O", "Zn", "O", "Zn", "O", "Zn", "O", "Zn", "O", "Zn", "O", "Zn", "O", "Zn", "O", "Zn", "O", "Zn", "O", "Zn", "O", "Zn", "O", "Zn", "O", "Zn", "O", "Zn", "O", "Zn", "O", "Zn", "Zn", "Zn", "O", "O", "O", "Zn", "Zn", "O", "O", "Zn", "O", "O", "Zn", "O", "Zn", "Zn", "O", "Zn", "Zn", "O", "O", "Zn", "O", "O", "Zn", "Zn", "O", "Zn", "O", "O", "Nb", "Nb", "Nb", "Ir", "Nb", "Ir", "Nb", "Nb", "Nb", "Nb", "Nb", "Nb", "Nb", "Nb", "Ir", "Ir", "Nb", "Nb", "Ir", "Ir", "Nb", "Nb", "Nb", "Nb", "Nb", "Nb", "Nb", "Nb", "Nb", "Nb", "Ir", "Ir"], "cartesian_positions_angstrom": [[-9.414, 5.084, -13.016], [-4.547, 5.19, -12.86], [-9.439, 2.356, -11.944], [-7.024, 3.719, -11.844], [-6.975, 1.136, -11.769], [-2.139, 1.225, -11.511], [-4.576, 2.674, -11.506], [-1.983, 3.873, -11.461], [-4.633, 0.021, -10.269], [-9.161, 5.04, -10.336], [-7.876, 3.657, -9.966], [-2.724, 0.05, -9.744], [-6.401, 0.709, -9.552], [-3.215, 2.715, -9.309], [-6.056, 2.733, -9.346], [-0.61, 2.65, -9.337], [-9.632, 0.914, -8.886], [-6.505, 5.23, -7.591], [-3.197, 5.19, -7.489], [-6.441, 3.244, -7.507], [-3.259, 3.224, -7.437], [-0.057, 3.287, -7.461], [-9.713, 5.207, -7.202], [-4.851, 0.613, -6.638], [-8.113, 2.614, -6.629], [-1.687, 0.64, -6.485], [-8.004, 0.639, -6.508], [-1.625, 2.609, -6.497], [-4.882, 2.594, -6.501], [-4.863, 0.021, -4.705], [-4.858, 3.262, -4.669], [-1.629, -0.006, -4.613], [-1.622, 3.252, -4.653], [-8.079, -0.017, -4.645], [-8.099, 3.231, -4.718], [-6.478, 2.62, -3.74], [-6.478, 0.64, -3.74], [-3.239, 2.62, -3.74], [-3.239, 0.64, -3.74], [0.0, 2.62, -3.74], [0.0, 0.64, -3.74], [-3.239, 0.008, -1.87], [-3.239, 3.253, -1.87], [0.0, 0.008, -1.87], [0.0, 3.253, -1.87], [-6.478, 0.008, -1.87], [-6.478, 3.253, -1.87], [-4.858, 2.62, -0.935], [-4.858, 0.64, -0.935], [-1.619, 2.62, -0.935], [-1.619, 0.64, -0.935], [-8.097, 2.62, -0.935], [-8.097, 0.64, -0.935], [-1.619, 0.008, 0.935], [-1.619, 3.253, 0.935], [-8.097, 0.008, 0.935], [-8.097, 3.253, 0.935], [-4.858, 0.008, 0.935], [-4.858, 3.253, 0.935], [-3.239, 2.62, 1.87], [-3.239, 0.64, 1.87], [0.0, 2.62, 1.87], [0.0, 0.64, 1.87], [-6.478, 2.62, 1.87], [-6.478, 0.64, 1.87], [0.0, 0.008, 3.74], [0.0, 3.253, 3.74], [-6.478, 0.008, 3.74], [-6.478, 3.253, 3.74], [-3.239, 0.008, 3.74], [-3.239, 3.253, 3.74], [-1.617, 2.621, 4.671], [-1.619, 0.639, 4.685], [-8.094, 2.625, 4.671], [-8.098, 0.643, 4.682], [-4.866, 2.616, 4.646], [-4.859, 0.642, 4.666], [-4.895, 5.249, 6.538], [-1.634, 5.242, 6.562], [-8.11, 5.253, 6.557], [-4.941, 3.278, 6.488], [-1.639, 3.258, 6.544], [-8.121, 3.275, 6.53], [-3.324, 2.627, 7.371], [-9.717, 2.636, 7.457], [-3.269, 0.653, 7.469], [-9.73, 0.653, 7.517], [-6.51, 2.663, 7.507], [-6.496, 0.676, 7.504], [-3.452, 3.295, 9.193], [-3.344, 5.259, 9.35], [-9.743, 3.276, 9.344], [-9.729, 5.257, 9.392], [-6.483, 5.299, 9.371], [-6.596, 3.322, 9.348], [-1.759, 2.607, 9.935], [-4.945, 2.813, 10.441], [-1.676, 0.665, 10.262], [-8.121, 0.692, 10.365], [-8.17, 2.69, 10.368], [-4.893, 0.785, 10.379], [-2.258, 3.436, 11.587], [-1.769, 5.236, 12.101], [-7.729, 0.234, 12.192], [-7.906, 3.416, 12.245], [-5.064, 4.955, 12.053], [-0.115, 2.094, 12.884], [-4.126, 2.313, 13.17], [-6.222, 2.649, 13.078], [-2.002, 2.546, 13.249], [-8.98, 3.644, 14.158], [-6.601, 0.088, 14.456], [-9.213, 1.096, 14.537], [-1.822, 5.005, 14.615], [-4.276, 3.743, 14.819], [-4.163, 1.152, 14.862], [-6.725, 2.555, 15.733], [-1.788, 2.451, 15.935], [-5.474, 5.073, 17.262], [-0.585, 5.004, 17.09], [-7.866, 5.042, 16.995], [-3.009, 5.026, 17.294], [-4.272, 2.435, 17.314], [-9.088, 2.43, 17.092], [-6.677, 2.451, 18.45], [-1.814, 2.421, 18.494], [-6.668, 5.048, 19.796], [-1.814, 5.04, 19.765], [-4.256, 3.732, 19.901], [-9.087, 3.731, 19.701], [-4.252, 1.133, 19.898], [-9.08, 1.129, 19.695], [-6.675, 2.442, 21.116], [-1.797, 2.429, 21.08], [-5.448, 5.084, 22.601], [-0.577, 5.044, 22.262], [-7.848, 5.024, 22.371], [-3.031, 5.047, 22.415], [-4.268, 2.445, 22.488], [-9.081, 2.424, 22.348]]}}], "notes_on_the_results": {"notes": ["at electron barriers under 0.37 eV the Fermi level is inside r²SCAN's own conduction band, whose electrons may hold the barrier up", "the search could add or remove atoms at the chemical potentials given, as if from a reservoir, and the interface energy includes what that gained; had the two crystals been their only source, with pure elements left over, the same cells would give 1.19 J/m², or less if those elements reacted in turn"]}, "run_times": ["structure search with the learned potential PET-MAD (140 atoms): 765 s on 16 vCPUs (AMD EPYC).", "r²SCAN relaxation in our DFT code (140 atoms): 572 s on 16 vCPUs (AMD EPYC).", "r²SCAN single point in our DFT code (140 atoms): 1,405 s on 16 vCPUs (Intel Xeon)."]}